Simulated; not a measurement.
{"formula": "Sr2Pd5Ga4", "space_group": "Fmmm", "property": "plasma frequency and Fermi velocity", "method": {"name": "r²SCAN", "program": "The DFT code and BoltzTraP2 26.3.1", "known_error": "In our tests on 28 metals, its plasma frequencies missed the measured ones by 13% in the median and were mostly too high, most of all in the magnets Fe and FeSn, at 1.7 and 2.6 times the measured."}, "notes": ["BoltzTraP2 interpolated the bands from 1144 irreducible k-points. The sums over the Fermi surface are at 300 K, without spin–orbit coupling. The plasma frequency is Drude's, unscreened. All electrons are taken to have one mean free path λ, which isn't calculated. Correlations that make electrons heavier are left out."], "structure": {"cell": {"a": 5.756, "b": 9.923, "c": 15.191}, "sites": [["Sr", "8i", 0, 0, 0.3674], ["Pd", "4a", 0, 0, 0], ["Pd", "8e", 0.25, 0.25, 0], ["Pd", "8f", 0.25, 0.25, 0.25], ["Ga", "16m", 0, 0.1613, 0.1281]], "relaxed_in": "r²SCAN", "starting_structure": "a calculated one from the Alexandria database"}, "values": {"plasma_frequency_eV": 3.35, "rms_fermi_velocity_1e5_m_per_s": 4.55, "resistivity_times_mean_free_path_1e-16_ohm_m2": 21.9, "lowest_plasma_frequency_eV": 2.65, "highest_plasma_frequency_eV": 4.32, "resistivity_times_mean_free_path_along_best_axis_1e-16_ohm_m2": 14.5, "resistivity_times_mean_free_path_along_worst_axis_1e-16_ohm_m2": 30.7}, "ground_state": {"method": "r²SCAN", "program": "dft", "energy_above_hull_meV_per_atom": 31, "magnetic_order": "none"}, "notes_on_the_results": {"notes": ["The plasma frequency is 4.32 eV along c, 2.84 along a and 2.65 along b, with a root mean square of 3.35. On their own k-mesh, these sums have 0.41 states per eV and atom at the Fermi level.", "The resistivity times λ is 14.5 × 10⁻¹⁶ Ω m² along c, 28.3 along a and 30.7 along b, with a harmonic mean of 21.9."]}, "run_times": {"this_property": ["r²SCAN single point with band energies, 7 runs (11 atoms, 245 k-points): from 10 s (bands at 72 k-points) to 38 s (bands at 1,144 k-points) on 16 vCPUs (AMD EPYC), summing to 2.8 min.", "BoltzTraP2, band interpolation and Boltzmann transport, 4 runs (11 atoms, 5 bands): from 5 s (72 irreducible k-points) to 11 s (1,144 irreducible k-points) on 4 vCPUs (AMD EPYC), summing to 28 s.", "Together these used 46 vCPU-minutes."]}}